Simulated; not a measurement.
{"formula": "Sr6Al7O16F", "space_group": "I-42d", "property": "refractive index and optical absorption", "method": {"name": "r²SCAN by independent particles, moved to HSE06's gap, without excitons, local fields, phonons or spin–orbit coupling", "program": "dft", "known_error": "In our tests on 54 crystals with direct gaps over 1.2 eV, it missed the refractive index measured below the gap by 3% on average, while Abbe numbers were about a quarter too high, and absorption near the edge was often only half the measured."}, "notes": ["The remaining notes are on the crystal's structure and ground state.", "The gap in r²SCAN is typically 20 to 30% too narrow, by our tests."], "structure": {"cell": {"a": 12.376, "c": 12.187}, "sites": [["Sr", "8c", 0, 0, 0.2993], ["Sr", "8d", 0.1057, 0.25, 0.125], ["Sr", "8d", 0.6403, 0.25, 0.125], ["Al", "4a", 0, 0, 0], ["Al", "8d", 0.3731, 0.25, 0.125], ["Al", "16e", 0.0163, 0.7301, 0.392], ["O", "16e", 0.0378, 0.2021, 0.7262], ["O", "16e", 0.048, 0.6021, 0.3373], ["O", "16e", 0.0669, 0.1907, 0.3119], ["O", "16e", 0.1474, 0.7153, 0.8309], ["F", "4b", 0, 0, 0.5]], "relaxed_in": "r²SCAN", "starting_structure": "a guess, made by putting other elements into another crystal's structure, and relaxing or resizing it with learned potentials"}, "values": {"refractive_index_at_long_wavelengths": 1.6, "electronic_permittivity": 2.56, "refractive_index_at_589_nm": 1.62, "refractive_index_at_589_nm_by_polarisation": {"across c": 1.62, "along c": 1.61}, "birefringence_at_long_wavelengths": 0.001, "birefringence_at_589_nm": 0.001, "abbe_number": 57, "onset_of_direct_absorption_at_1_per_μm_eV": 5.61, "onset_above_band_gap_eV": 0.35, "onset_of_direct_absorption_at_10_per_μm_eV": 6.47, "direct_absorption_at_589_nm_per_μm": 0, "efficiency_of_an_ideal_solar_cell_0.5_μm_thick_by_direct_absorption_percent": 0.0}, "ground_state": {"method": "r²SCAN", "program": "dft", "energy_above_hull_meV_per_atom": 1, "magnetic_order": "none"}, "notes_on_the_results": {"notes": ["Every transition is moved up by 1.09 eV, which makes the least direct gap 5.26 eV, as in HSE06. That is also its band gap.", "The transition across r²SCAN's least direct gap, at Γ, is weak: its Kane energy 2|p|²/m is 0.04 eV, as a mean over polarisations (0.07 across c and 0.00 along c). That is summed over the 3 transitions within about 0.03 eV of the lowest. The first transition at that point whose mean Kane energy is 1 eV or more lies 0.79 eV higher.", "Direct absorption that is under 1 per μm, but can still matter in a thick piece, begins at the least direct gap of 5.26 eV.", "The polarisations' onsets lie close together: their spread, from where one reaches 1 per μm to where all do, is 0.02 eV.", "Up to 12 eV, the mean ε₂, smoothed by 0.1 eV, has peaks of 0.65 at 6.7 eV and 3.0 at 10.6 eV.", "The onsets share the error of HSE06's gap. In our tests on crystals other than halides to which it gave 4 to 6 eV, HSE06 missed 14 measured band gaps by 0.4 eV on average, nearly always too narrow, and 28 edges of absorption by as much, either way."]}, "run_times": {"this_property": ["HSE06 single point with band energies (60 atoms, 2×2×2 k-mesh, bands at 1 k-point): 35 s on 32 vCPUs (AMD EPYC).", "r²SCAN single point with independent-particle optics (60 atoms, 3×3×3 k-mesh, 436 bands, k·p interpolation between the k-points): 1.7 min on 16 vCPUs (AMD EPYC).", "r²SCAN single point with independent-particle optics (60 atoms, 3×3×3 k-mesh, 1 k-point for the optics, 167 empty bands): 47 s on 16 vCPUs (AMD EPYC).", "Together these used 58 vCPU-minutes."]}}